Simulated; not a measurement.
{"formula": "TlGaMo2O8", "space_group": "P-3m1", "property": "Bader charges", "method": {"name": "r²SCAN, with Bader's analysis of the density", "program": "our DFT code", "known_error": "In our tests on over 100 crystals, our DFT code's and VASP's mean charges of an element differed by 0.01 e in the median, and by about 0.3 e at most, in perchlorates, where our DFT code's match a calculation with all the electrons."}, "notes": ["Sites are numbered by element in the order of the structure's list, and are given only where an element's atoms differ by 0.05 e or more.", "A Bader charge is not an oxidation state: in a salt it's usually smaller, and in an alloy it also counts how the atoms share the space.", "Our own script averages the atoms' charges, and gives any maximum of the density on a bond between two like atoms of a non-metal or metalloid to those atoms.", "The values leave out spin–orbit coupling.", "The remaining notes are on the crystal's structure and ground state.", "In a wide-gap oxide of Ti, V, Nb, Ta, Mo or W, the gap in r²SCAN is typically 0 to 15% below the measured edge of absorption, by our tests."], "structure": {"cell": {"a": 5.651, "c": 7.361}, "sites": [["Tl", "1a", 0, 0, 0], ["Ga", "1b", 0, 0, 0.5], ["Mo", "2d", "1/3", "2/3", 0.2677], ["O", "2d", "1/3", "2/3", 0.0338], ["O", "6i", 0.1606, 0.8394, 0.3426]], "relaxed_in": "r²SCAN", "starting_structure": "a calculated one from the Open Quantum Materials Database"}, "values": {"mean_charges_e": {"Tl": 0.88, "Ga": 2.13, "Mo": 2.74, "O": -1.06}, "charges_of_unlike_sites_e": {"O1": -0.94, "O2": -1.1}, "mean_basin_volumes_Å3": {"Tl": 28.1, "Ga": 6.7, "Mo": 11.5, "O": 17.2}}, "ground_state": {"method": "r²SCAN", "program": "our DFT code", "energy_above_hull_meV_per_atom": 6, "magnetic_order": "none"}, "notes_on_the_results": {"notes": ["The basins leave out 4% of the cell, where the density is under 0.001 electrons per bohr³."]}, "run_times": {"this_property": ["Our DFT code, r²SCAN single point with Bader charges (12 atoms, 240 k-points): 13 s on 4 vCPUs (Intel Xeon)."]}}